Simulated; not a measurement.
{"formula": "Mo2Ga5", "space_group": "P4/mbm", "property": "optical response and colour of a metal", "method": {"name": "r²SCAN", "program": "dft", "known_error": "In our tests on 21 metals, its reflectance near 633 nm missed the measured one by 4 percentage points in the median, but by 19 to 28 in copper, TiN and AuAl₂, and in an earlier test by 38 in VN."}, "notes": ["The spectrum is that of independent particles, without local fields or spin–orbit coupling. The free electrons' damping isn't calculated, but taken as 0.1 eV. The transitions between bands are smeared by 0.1 eV, and their lifetimes, which would smooth peaks and dips, are left out.", "A reflectance is a flat surface's at normal incidence, and the colour is that of its mirror reflection in daylight. They and ε are means over polarisations. The film is free-standing and has that mean ε, and the sunlight is AM1.5G. The sphere is far smaller than the wavelength, and a value for a range is a mean over photon energy.", "The lowest plasmon is taken as the first energy at which ε₁ rises through zero with an ε₂ under 2, or under 5 if that zero is sharp. The strongest peak of energy loss can lie far higher. Over 8 eV ε₁ often grazes zero, so the plasmon can be many eV wide, and another zero could have counted. Its energy hasn't been tested against measurement."], "values": {"unscreened_plasma_energy_of_free_electrons_eV": 3.29, "least_unscreened_plasma_energy_over_polarisations_eV": 3.07, "polarisation_of_plasmon_and_onset": "along c", "lowest_plasmon_eV": 17.82, "interband_onset_eV": null, "reflectance_percent": {"450 nm": 51, "550 nm": 51, "633 nm": 56, "650 nm": 56}, "permittivity_at_633_nm": {"ε1": 0.02, "ε2": 21}, "interband_ε2": {"0.5 eV": 51, "0.75 eV": 43, "1 eV": 37, "1.25 eV": 31, "1.5 eV": 28, "2 eV": 20, "3 eV": 16, "5 eV": 16}, "colour_CIELAB": {"L*": 77, "a*": 4, "b*": 2, "C*": 4}, "sunlight_absorbed_by_an_opaque_piece_percent": 44, "daylight_through_a_10_nm_film_percent": 25, "width_of_hyperbolic_range_eV": 0.0, "absorption_of_a_small_sphere_in_water_um2_per_um3": {"400 to 700 nm": 12, "700 to 1350 nm": 4.4}, "mean_interband_ε2_from_800_to_2500_nm": 37}, "structure": {"cell": {"a": 9.044, "c": 2.713}, "sites": [["Mo", "4g", 0.1796, 0.6796, 0], ["Ga", "2c", 0, 0.5, 0.5], ["Ga", "8j", 0.0579, 0.1992, 0.5]], "relaxed_in": "r²SCAN", "starting_structure": "a guess, made by putting other elements into another crystal's structure, and relaxing or resizing it with learned potentials"}, "ground_state": {"method": "r²SCAN", "program": "dft", "energy_above_hull_meV_per_atom": 57, "magnetic_order": "none"}, "notes_on_the_results": {"notes": ["The free electrons' plasma energy is 3.29 eV (3.1 across c and 3.7 along c). The plasmon is given for light polarised along c, where the crystal conducts best. That polarisation's ε₁ first rises through zero at 0.71 eV, but with an ε₂ of 31 that is too damped to count as a plasmon. The lowest zero that is sharp, or has little loss, is the plasmon at 17.82 eV.", "Up to 8 eV, the mean ε₂ of the transitions between bands has a local peak of 19 at 4.5 eV. For light polarised along c, the ε₂ of the transitions between bands is already over 1 at 0.3 eV, the lowest energy that is looked at, so no onset is given. A clear window, in which it stays under 1 just above the plasmon, is looked for only where the plasmon lies under 5 eV.", "At 633 nm, by axis, ε is −6.2 + 25i across c and 13 + 14i along c. Depending on the polarisation, it reflects 62% across c and 43% along c, a contrast of 19 points.", "The absorption of a small sphere of it in water has no strong, clear peak between 0.5 and 5 eV, but rises to 34 μm² per μm³ by 5 eV. The sphere's plasmon needs ε₁ near −3.5 and a small ε₂.", "From 1.44 eV to 2.44 eV, ε₁ is negative for one polarisation and positive for another, and that is the widest of several such stretches. But to count as hyperbolic it has to be larger in size than ε₂ in both, and no such range is 0.05 eV wide. Within that stretch it comes nearest at 2.00 eV, where ε is −5.9 + 23i across c and 13 + 14i along c."]}, "run_times": {"this_property": ["r²SCAN single point with independent-particle optics (14 atoms, 256 k-points, 182 bands, k·p interpolation between the k-points): 2.5 min on 4 vCPUs (Intel Xeon)."]}}